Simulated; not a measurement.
{"formula": "Rb2Pu3O8(SeO3)2", "space_group": "P-1", "property": "effective masses", "method": {"name": "r²SCAN without spin–orbit coupling or phonons, as the bare bands' conductivity masses, averaged over each edge's carriers at 300 K", "program": "The DFT code and BoltzTraP2 26.3.1"}, "notes": ["A carrier's mass is the harmonic mean over directions.", "The distance to the next band is the least at one k-point, among the states within 0.1 eV of the edge.", "A density-of-states mass is that of one band with both spins which would hold as many carriers.", "The moments are held in their order, which a real crystal may have lost at 300 K. Another order, even of nearly the same energy, can halve or double a heavy mass.", "Values are capped at 50 mₑ. A heavier mass is only rough, and the interpolation's noise can make it far too light.", "In reality an actinide's 5f bands are much changed by spin–orbit coupling and by correlation, which are left out, so the figures for any edge that is made of them are only a rough guide.", "Coordinates of k are in the reciprocal axes of the conventional cell.", "The remaining notes are on the crystal's structure and ground state.", "A partly filled 5f shell has several states in r²SCAN, and a calculation can end in one that is up to 0.1 eV per atom above the lowest, with another gap and another ranking of the magnetic orders.", "r²SCAN puts the filled 5f levels of plutonium too high and the empty ones too low, so the real gap may be much wider than r²SCAN's, as it was by 1.5 to 2 eV in our tests of three dioxides.", "r²SCAN can choose the wrong magnetic order, or give one to a crystal that really has none."], "caution": "Some of these results are doubtful; see the notes after them.", "structure": {"cell": {"a": 6.941, "b": 7.173, "c": 8.452, "alpha": 108.56, "beta": 100.35, "gamma": 101.68}, "sites": [["Rb", "2i", 0.2825, 0.6427, 0.1776], ["Pu", "1a", 0, 0, 0], ["Pu", "2i", 0.4055, 0.8096, 0.7776], ["Se", "2i", 0.1498, 0.3131, 0.4342], ["O", "2i", 0.0392, 0.7114, 0.7395], ["O", "2i", 0.0677, 0.2043, 0.9266], ["O", "2i", 0.2805, 0.5612, 0.4908], ["O", "2i", 0.3127, 0.9667, 0.016], ["O", "2i", 0.2787, 0.1787, 0.3105], ["O", "2i", 0.3735, 0.0003, 0.6932], ["O", "2i", 0.4295, 0.61, 0.8543]], "relaxed_in": "r²SCAN", "starting_structure": "a guess, made by putting other elements into another crystal's structure, and relaxing or resizing it with learned potentials"}, "values": {"electron_mass_mₑ": "over 50", "electron_masses_by_direction_mₑ": {"at 8° from the normal to the bc plane": "over 50", "at 8° from [011]": "over 50", "at 10° from [01−1]": "over 50"}, "electron_density_of_states_mass_mₑ": 13, "effective_density_of_conduction_states_at_300_K_per_cm3": 1.2e+21, "conduction_bottom_at": "zone-boundary point k = (0.5, 0, 0)", "distance_to_the_next_conduction_band_of_its_spin_eV": 0.21, "distance_to_the_conduction_bottom_of_the_other_spin_eV": 0.44, "hole_mass_mₑ": 7.6, "hole_masses_by_direction_mₑ": {"at 15° from [111]": 3.7, "along [1−1−1]": 8.2, "at 10° from [01−1]": "over 50"}, "hole_density_of_states_mass_mₑ": 5.3, "effective_density_of_valence_states_at_300_K_per_cm3": 3e+20, "valence_top_at": "Γ", "distance_to_the_next_valence_band_of_its_spin_eV": 0.07, "distance_to_the_valence_top_of_the_other_spin_eV": 0.47}, "ground_state": {"method": "r²SCAN", "program": "dft", "energy_above_hull_meV_per_atom": 0, "magnetic_order": "ferromagnetic", "kind_of_order_is_decided_in_this_method": false}, "notes_on_the_results": {"notes": ["Electrons, whose edge lies at the zone-boundary point k = (0.5, 0, 0): 50 mₑ at 8° from the normal to the bc plane, 68 at 8° from [011] and 18000 at 10° from [01−1], with a harmonic mean of 87. Their density-of-states mass, that of one band with both spins which would hold as many carriers as all their valleys do, is 13.2 mₑ. At the edge's own wavevector, the next band of its spin lies 0.36 eV higher. Among the states within 0.1 eV of the edge, that vertical distance falls to about 0.21 eV. The other spin's edge lies about 0.44 eV higher.", "Holes, whose edge lies at Γ: 3.69 mₑ at 15° from [111], 8.24 along [1−1−1] and 2000 at 10° from [01−1], with a harmonic mean of 7.63. Their density-of-states mass, that of one band with both spins which would hold as many carriers as all their valleys do, is 5.29 mₑ. At the edge's own wavevector, the next band of its spin lies 0.25 eV lower. Among the states within 0.1 eV of the edge, that vertical distance falls to about 0.07 eV. The other spin's edge lies about 0.47 eV lower.", "The gap of these bands, 1.10 eV, is well under HSE06's, 2.71, so their edges may be other states than the real ones, or have other shapes.", "The remaining notes are on the crystal's structure and ground state.", "The crystal's relaxation moved far from the starting structure.", "The ground state's moments on plutonium are the spins alone, without the orbital moments that spin–orbit coupling brings. The real moments on plutonium, and their order, may be quite different, or they may vanish.", "The magnetic order is undecided, since the lowest states are too close to rank with confidence.", "The gap depends on the order: in r²SCAN and on the same k-points, another state, with opposed spins and no net moment, has a gap that is 0.05 eV wider."], "on_the_method": {"known_error": "We have no test on magnets or on bands as narrow as its electrons' and holes', whose masses depend strongly on the functional, and whose real carriers often hop as small polarons."}}, "run_times": {"this_property": ["r²SCAN single point with band energies, 4 runs (21 atoms, 120 k-points, spin-polarised): from 4.2 min (bands at 88 k-points) to 7.3 min (bands at 271 k-points) on 16 vCPUs (Intel Xeon), summing to 20 min.", "BoltzTraP2, band interpolation and Boltzmann transport (21 atoms, 11 bands, 319 irreducible k-points): 5 s on 4 vCPUs (Intel Xeon).", "Together these used 5.5 vCPU-hours."]}}